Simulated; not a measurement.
{"formula": "La2Au3Al4Si2", "space_group": "Cmmm", "property": "Mössbauer parameters", "of": {"nucleus": "197Au"}, "method": {"name": "r²SCAN", "program": "dft", "known_error": "Those of linear gold(I) were 11 to 38% too small, and those of square-planar gold(III) up to 1.9 mm/s off, most of all where the measured one is near zero."}, "notes": ["Spin–orbit coupling is left out, which can move the gradients at and beside Au. In our tests it moved some heavy elements' by next to nothing, and Bi's in Bi₂Se₃ by over half.", "The line was fitted to shifts from −1.47 to +2.45 mm/s, so one outside that range may be further off."], "caution": "Some of these results are doubtful; see the notes after them.", "structure": {"cell": {"a": 4.298, "b": 23.945, "c": 4.337}, "sites": [["La", "4i", 0, 0.1756, 0], ["Au", "2a", 0, 0, 0], ["Au", "4j", 0, 0.3784, 0.5], ["Al", "4i", 0, 0.4389, 0], ["Al", "4j", 0, 0.061, 0.5], ["Si", "4j", 0, 0.2748, 0.5]], "relaxed_in": "r²SCAN", "starting_structure": "a guess, made by putting other elements into another crystal's structure, and relaxing or resizing it with learned potentials"}, "values": {"sites": {"Au1": {"isomer_shift_mm_per_s": null, "quadrupole_splitting_mm_per_s": 1.24, "Vzz_1e21_V_per_m2": 11.7, "asymmetry": 0.04, "Vzz_axis": "along b"}, "Au2": {"isomer_shift_mm_per_s": null, "quadrupole_splitting_mm_per_s": -0.81, "Vzz_1e21_V_per_m2": -7.46, "asymmetry": 0.35, "Vzz_axis": "along b (towards a neighbouring Si)"}}}, "ground_state": {"method": "r²SCAN", "program": "dft", "energy_above_hull_meV_per_atom": 0, "magnetic_order": "none"}, "notes_on_the_results": {"notes": ["The parameters are for atoms at rest. Velocities are for the γ ray of 77.3 keV. The splitting has the sign of eQVzz, for the ground level's tabulated quadrupole moment Q of +547 mb (Stone, IAEA, INDC(NDS)-0833, 2021). A site's number counts its element's sites in the structure's order.", "At Au1 the isomer shift comes out as +5.53 mm/s.", "At Au2 the isomer shift comes out as +4.92 mm/s.", "At Au2, a coarser mesh of k-points changes the quadrupole splitting by 0.08 mm/s.", "By Löwdin's projections in the DFT code, Au1's d orbitals hold 9.50 electrons, and dxy + dx²−y² − (dxz + dyz)/2 − dz² is −0.02, with z along the axis of Vzz; Au2's d orbitals hold 9.52 electrons, and dxy + dx²−y² − (dxz + dyz)/2 − dz² is +0.02, with z along the axis of Vzz. These counts move charge from anions to cations, so they compare only between sites with like neighbours, and to about 0.03 electron. A positive imbalance makes Vzz more positive, but uneven p orbitals, which aren't counted, often outweigh it.", "The isomer shift is against a source in Pt, from the density at the nucleus by a straight line that is fitted to the measured shifts of 12 sites. It misses those by nearly a fifth of their range, so the shift isn't given as a value."]}, "run_times": {"this_property": ["r²SCAN single point with electric field gradients (11 atoms, 810 k-points): 50 s on 4 vCPUs (Intel Xeon).", "r²SCAN single point with electric field gradients on a coarser k-mesh as a check (11 atoms, 480 k-points): 42 s on 4 vCPUs (Intel Xeon).", "r²SCAN single point (11 atoms, 480 k-points): 15 s on 16 vCPUs (AMD EPYC).", "Together these used 10 vCPU-minutes."]}}